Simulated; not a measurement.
{"formula": "Ba4P2Se", "space_group": "I4_1/amd", "property": "relaxed structure and formation energy", "method": {"name": "r²SCAN+rVV10", "program": "dft", "known_error": "On compounds with a large volume per atom in our tests, it missed measured formation enthalpies by 0.06 eV per atom and volumes by 1.7% on average. Its competing phases and elements may have used any of our builds. Put on one zero, their energies agreed within 0.13 meV per atom in nine of ten, but about one magnetic run in fifty ended in another state."}, "notes": ["A learned potential took the relaxation's first steps, and DFT finished it. No distortion of lower symmetry was looked for, except any that an order of spins or orbitals brings, so the crystal may be unstable against one.", "The hull is built from a list of measured and predicted phases of these elements, in the same method. Most of those were relaxed by a learned potential and then loosely by DFT, which in a few left the potential's cell as it was.", "The formation energy is relative to bcc Ba, black P (measured enthalpies usually start from red P or else from white P, which lies higher) and trigonal Se.", "Our list of phases has no other structure of this formula, so none was compared."], "caution": "Some of these results are doubtful; see the notes after them.", "structure": {"origin_choice": 2, "cell": {"a": 10.159, "c": 10.471}, "sites": [["Ba", "16h", 0, 0.0616, 0.7106], ["P", "8c", 0, 0, 0], ["Se", "4b", 0, 0.25, 0.375]], "relaxed_in": "r²SCAN+rVV10", "before_relaxation": {"source": "a calculated one from the Alexandria database", "space_group": "I4_1/amd", "origin_choice": 2, "cell": {"a": 10.178, "c": 11.145}, "sites": [["Ba", "16h", 0, 0.0549, 0.7239], ["P", "8c", 0, 0, 0], ["Se", "4b", 0, 0.25, 0.375]]}}, "values": {"formation_energy_eV_per_atom": -1.498, "energy_above_hull_meV_per_atom": 86, "cohesive_energy_eV_per_atom": 4.17, "band_gap_eV": 1.02, "gap_is_direct": true, "least_direct_gap_eV": 1.02, "density_g_per_cm3": 4.24, "volume_Å3_per_atom": 38.59, "magnetic_order": "none", "dimensions_of_bonding": 3, "is_polar": false, "nearest_neighbours_Å": {"Ba–P": 3.09, "Ba–Se": 3.29}, "neighbours": {"Ba": "3 P (1 at 3.09 and 2 at 3.21 Å), 2 Se at 3.29 and 4.00 Å and 1 Ba at 3.83 Å [distorted BaP₃Se₂ trigonal bipyramid]", "P": "6 Ba (2 at 3.09 and 4 at 3.21 Å)", "Se": "8 Ba (4 at 3.29 and 4 at 4.00 Å)"}, "lowest_mixture_of_other_formulas": [{"formula": "Ba3P2", "space_group": "I-42d", "share_of_atoms": 0.714, "formation_energy_eV_per_atom": -1.259, "structure_is_from": "the Materials Project"}, {"formula": "BaSe", "space_group": "Fm-3m", "share_of_atoms": 0.286, "formation_energy_eV_per_atom": -2.395, "structure_is_from": "the Materials Project"}], "energy_above_that_mixture_meV_per_atom": 86}, "notes_on_the_results": {"notes": ["Through its 3 P and 2 Se, Ba shares a face with 1 Ba, edges with 7 Ba, and corners with 12 Ba (Ba–Se/P–Ba 94 to 180°).", "No moments survive from a start with parallel spins.", "The band gap is direct, at Γ.", "At its size, the gap in r²SCAN+rVV10 is typically 20 to 40% too narrow, by our tests, and can be under half the real one."]}, "run_times": {"relaxation_and_ground_state": ["The learned potential PET-MAD, first guess at the structure, which DFT may not use (14 atoms): 11 s on 4 vCPUs (Intel Xeon).", "r²SCAN+rVV10 single point (14 atoms, 3×3×3 k-mesh, spin-polarised): 28 s on 4 vCPUs (AMD EPYC).", "r²SCAN+rVV10 relaxation, 2 runs (14 atoms): 8 s (72 k-points, 2 steps) and 9 s (3×3×3 k-mesh, 6 steps) on 16 vCPUs (AMD EPYC).", "r²SCAN+rVV10 single point with band energies (14 atoms, 3×3×3 k-mesh, bands at 25 k-points): 14 s on 16 vCPUs (AMD EPYC).", "r²SCAN+rVV10 single point with band energies (14 atoms, 3×3×3 k-mesh, bands at 3 k-points): 12 s on 4 vCPUs (AMD EPYC).", "Together these used 12 vCPU-minutes."]}}